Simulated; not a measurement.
{"formula": "C7H6NNaO3S2", "space_group": "P2_12_12_1", "property": "surface energy and band edges", "of": {"face": "(0 0 1)", "termination": "H, with CH at 1.01 Å beneath it as cut"}, "method": {"name": "r²SCAN+rVV10 on a slab, with HSE06 for the band edges that are marked so", "program": "dft", "known_error": "In our tests on ten faces, ionisation energies were on average 0.4 eV off in HSE06 and 0.8 in r²SCAN, and up to 1.1 and 1.7 too low (MgO), and seven faces' affinities 0.3 and 0.4 eV off on average, and up to 0.9 and 1.2; the surface energy is untested."}, "notes": ["Layers, chains or molecules can stay where the learned potential left them, with forces under the limit, so the outer atoms' moves are unsure.", "The cut isn't flat, but goes round some atoms.", "The cut breaks no bond between nearest neighbours.", "The slab is bare and stoichiometric. A learned potential (PET-OMat) chose its cut and starting positions, from which r²SCAN+rVV10 relaxed it, with its middle held. A reconstruction may have been missed.", "The remaining notes are on the crystal's structure and ground state.", "The gap in r²SCAN+rVV10 is typically 20 to 30% too narrow, by our tests."], "values": {"surface_energy_J_per_m2": 0.1, "cleavage_energy_meV_per_A2": 12.8, "ionisation_energy_eV": 5.2, "electron_affinity_eV": 2.55, "ionisation_energy_hse06_eV": 5.67, "electron_affinity_hse06_eV": 2.18, "gap_at_face_eV": 2.65, "tensile_surface_stress_averaged_over_directions_N_per_m": 0.1, "outer_atoms_move_out_from_slab_middle_A": {"H": 0.05}}, "structure": {"cell": {"a": 4.602, "b": 7.447, "c": 26.122}, "sites": [["Na", "4a", 0.0012, 0.1716, 0.2454], ["C", "4a", 0.0285, 0.3087, 0.4472], ["C", "4a", 0.1048, 0.4413, 0.9023], ["C", "4a", 0.0969, 0.8321, 0.6294], ["C", "4a", 0.0898, 0.4706, 0.4718], ["C", "4a", 0.173, 0.6022, 0.8783], ["C", "4a", 0.1487, 0.2692, 0.3996], ["C", "4a", 0.2244, 0.4034, 0.9499], ["O", "4a", 0.1739, 0.9345, 0.299], ["O", "4a", 0.1988, 0.2489, 0.6873], ["O", "4a", 0.2093, 0.5827, 0.7771], ["N", "4a", 0.1701, 0.9088, 0.6739], ["H", "4a", 0.1141, 0.7119, 0.0347], ["H", "4a", 0.0392, 0.9197, 0.3281], ["H", "4a", -0.0047, 0.4974, 0.5091], ["H", "4a", 0.1744, 0.2783, 0.9691], ["H", "4a", 0.1009, 0.1447, 0.3802], ["H", "4a", 0.1339, 0.0629, 0.8143], ["S", "4a", 0.001, 0.0995, 0.6815], ["S", "4a", 0.2117, 0.6285, 0.6107]], "relaxed_in": "r²SCAN+rVV10", "starting_structure": "a measured one from the Crystallography Open Database", "slab": {"atoms": 160, "thickness_A": 52.2, "surface_cell": {"a": 4.6, "b": 7.45, "gamma": 90.0}}}, "ground_state": {"method": "r²SCAN+rVV10", "program": "dft", "energy_above_hull_meV_per_atom": 217, "magnetic_order": "none"}, "notes_on_the_results": {"notes": ["The remaining notes are on the crystal's structure and ground state.", "Its volume ends 6% smaller than in the measured structure from which it began. The calculation leaves out thermal and zero-point expansion."]}, "run_times": {"this_property": ["The learned potential PET-OMat, first guess at the structure, which DFT may not use (80 atoms): 53 s on 4 vCPUs (AMD EPYC).", "The learned potential PET-OMat, screening and relaxations of candidate slabs, 6 runs: from 10 s (at most 128 atoms) to 16 min (at most 200 atoms, 1 face) on 16 vCPUs (AMD EPYC), summing to 48 min.", "r²SCAN+rVV10 relaxation in a fixed cell, 8 runs (cell with vacuum): from 44 s (80 atoms, 12 k-points, 5 steps) to 6.1 min (160 atoms, 4 k-points, 15 steps) on 16 vCPUs, summing to 20 min.", "r²SCAN+rVV10 single point, 15 runs: from 12 s (80 atoms, 20 k-points) to 2.1 min (160 atoms, 5 k-points, cell with vacuum) on 16 vCPUs, summing to 15 min.", "r²SCAN+rVV10 single point with band energies, 5 runs: from 22 s (80 atoms, 15 k-points, bands at 1 k-point) to 8.0 min (240 atoms, 5 k-points, bands at 13 k-points, cell with vacuum) on 16 vCPUs (Intel Xeon), summing to 25 min.", "HSE06 single point with band energies (80 atoms, 15 k-points, bands at 4 k-points): 53 s on 32 vCPUs (AMD EPYC).", "HSE06 single point, 4 runs (cell with vacuum): from 91 s (80 atoms, 6 k-points) to 4.2 min (160 atoms, 3 k-points) on 16 vCPUs, summing to 12 min.", "Together these used 32 vCPU-hours.", "These runs were for 4 cuts of its faces together."]}}